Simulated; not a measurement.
{"series": "Core levels of the compounds M(acac)3, as free molecules", "what_changes": "the central atom M", "about": "These values are gathered from the members' own records, and the series may have further members that aren't given here. A pair of members is compared in the methods that have both. The methods disagree on it if two put it in opposite orders, each by more than any stated margin, and it's otherwise too close to tell if one is within that margin. Signs are counted likewise. A percentage is null where the mean size is within the margin. Agreement between methods doesn't show that they're right.", "quantities": [{"quantity": "C 1s binding energy from the vacuum level, in eV", "methods_and_checks": ["Plane-wave PAW DFT in VASP 6.6.1, as the difference of total energies with and without a core hole, corrected on a surface for the hole's periodic images. Each functional takes the same structure, which r²SCAN+rVV10 in our DFT code relaxed, mostly from a learned potential's proposal. Each element's binding energies are tied to one measured line, so the functionals' agreement on their size shows little, and it's their changes between members that test them. The runs have a frozen core, and on our test molecules r²SCAN's 2p shifts of Al, Si, P and S were on average 6 to 7% larger than all-electron PySCF's, by up to 0.6 eV, and some metals' were off by as large a share or more. A small shift whose initial- and final-state parts nearly cancel can be off by a larger one. A member with unlike atoms of an element gives the sort that its note names. Unless the quantity names an element, that atom can be of another element from one member to the next, as the one that binds comes first. Outside metals each face has its own zero, its vacuum level, so a change of binding energy between faces includes that of their potentials, and spectra wouldn't show it as it stands. Members can differ in their site and coverage, and their own records have the known errors."], "members": [{"member": "Al(acac)3", "note": "1s of C bonded to 3 H and C; its sort is unchecked against measurements", "r²SCAN": 290.45, "HSE06": 290.49, "RPBE": 290.37, "PBEsol": 290.45}, {"member": "Co(acac)3", "note": "1s of C bonded to 3 H and C", "r²SCAN": 290.35, "HSE06": 290.42, "RPBE": 290.26, "PBEsol": 290.33}, {"member": "Ga(acac)3", "note": "1s of C bonded to 3 H and C; its sort is unchecked against measurements", "r²SCAN": 290.43, "HSE06": 290.47, "RPBE": 290.36, "PBEsol": 290.43}, {"member": "Rh(acac)3", "note": "1s of C bonded to 3 H and C; its sort is unchecked against measurements", "r²SCAN": 290.36, "HSE06": 290.42, "RPBE": 290.27, "PBEsol": 290.35}, {"member": "In(acac)3", "note": "1s of C bonded to 3 H and C; its sort is unchecked against measurements", "r²SCAN": 290.45, "HSE06": 290.49, "RPBE": 290.37, "PBEsol": 290.45}, {"member": "Ir(acac)3", "note": "1s of C bonded to 3 H and C; its sort is unchecked against measurements", "r²SCAN": 290.35, "HSE06": 290.42, "RPBE": 290.27, "PBEsol": 290.35}], "agreement": {"margin": 0.1, "all methods": {"on_each_member's_sign": {"agree": 6, "disagree": 0}, "on_each_pair's_order": {"agree": 0, "disagree": 0, "too_close_to_tell": 15}}, "HSE06 against r²SCAN": {"on_each_member's_sign": {"agree": 6, "disagree": 0}, "on_each_pair's_order": {"agree": 0, "disagree": 0, "too_close_to_tell": 15}, "mean_difference": 0.0533, "mean_absolute_difference_as_percent_of_the_mean_size": 0.0, "mean_absolute_difference_in_changes_between_members_as_percent_of_their_mean_size": null}, "RPBE against r²SCAN": {"on_each_member's_sign": {"agree": 6, "disagree": 0}, "on_each_pair's_order": {"agree": 0, "disagree": 0, "too_close_to_tell": 15}, "mean_difference": -0.0817, "mean_absolute_difference_as_percent_of_the_mean_size": 0.0, "mean_absolute_difference_in_changes_between_members_as_percent_of_their_mean_size": null}, "PBEsol against r²SCAN": {"on_each_member's_sign": {"agree": 6, "disagree": 0}, "on_each_pair's_order": {"agree": 0, "disagree": 0, "too_close_to_tell": 15}, "mean_difference": -0.005, "mean_absolute_difference_as_percent_of_the_mean_size": 0.0, "mean_absolute_difference_in_changes_between_members_as_percent_of_their_mean_size": null}}}, {"quantity": "O 1s binding energy from the vacuum level, in eV", "methods_and_checks": ["Plane-wave PAW DFT in VASP 6.6.1, as the difference of total energies with and without a core hole, corrected on a surface for the hole's periodic images. Each functional takes the same structure, which r²SCAN+rVV10 in our DFT code relaxed, mostly from a learned potential's proposal. Each element's binding energies are tied to one measured line, so the functionals' agreement on their size shows little, and it's their changes between members that test them. The runs have a frozen core, and on our test molecules r²SCAN's 2p shifts of Al, Si, P and S were on average 6 to 7% larger than all-electron PySCF's, by up to 0.6 eV, and some metals' were off by as large a share or more. A small shift whose initial- and final-state parts nearly cancel can be off by a larger one. A member with unlike atoms of an element gives the sort that its note names. Unless the quantity names an element, that atom can be of another element from one member to the next, as the one that binds comes first. Outside metals each face has its own zero, its vacuum level, so a change of binding energy between faces includes that of their potentials, and spectra wouldn't show it as it stands. Members can differ in their site and coverage, and their own records have the known errors."], "members": [{"member": "Al(acac)3", "note": "1s of O bonded to C and Al; its sort is unchecked against measurements", "r²SCAN": 536.81, "HSE06": 536.74, "RPBE": 536.69, "PBEsol": 536.91}, {"member": "Co(acac)3", "note": "1s of O bonded to C and Co", "r²SCAN": 536.64, "HSE06": 536.61, "RPBE": 536.52, "PBEsol": 536.76}, {"member": "Ga(acac)3", "note": "1s of O bonded to C and Ga; its sort is unchecked against measurements", "r²SCAN": 536.8, "HSE06": 536.74, "RPBE": 536.67, "PBEsol": 536.89}, {"member": "Rh(acac)3", "note": "1s of O bonded to C and Rh; its sort is unchecked against measurements", "r²SCAN": 536.78, "HSE06": 536.75, "RPBE": 536.68, "PBEsol": 536.92}, {"member": "In(acac)3", "note": "1s of O bonded to C and In; its sort is unchecked against measurements", "r²SCAN": 536.78, "HSE06": 536.72, "RPBE": 536.65, "PBEsol": 536.86}, {"member": "Ir(acac)3", "note": "1s of O bonded to C and Ir; its sort is unchecked against measurements", "r²SCAN": 536.95, "HSE06": 536.92, "RPBE": 536.87, "PBEsol": 537.11}], "agreement": {"margin": 0.1, "all methods": {"on_each_member's_sign": {"agree": 6, "disagree": 0}, "on_each_pair's_order": {"agree": 8, "disagree": 0, "too_close_to_tell": 7}}, "HSE06 against r²SCAN": {"on_each_member's_sign": {"agree": 6, "disagree": 0}, "on_each_pair's_order": {"agree": 9, "disagree": 0, "too_close_to_tell": 6}, "mean_difference": -0.0467, "mean_absolute_difference_as_percent_of_the_mean_size": 0.0, "mean_absolute_difference_in_changes_between_members_as_percent_of_their_mean_size": 19.3}, "RPBE against r²SCAN": {"on_each_member's_sign": {"agree": 6, "disagree": 0}, "on_each_pair's_order": {"agree": 9, "disagree": 0, "too_close_to_tell": 6}, "mean_difference": -0.113, "mean_absolute_difference_as_percent_of_the_mean_size": 0.0, "mean_absolute_difference_in_changes_between_members_as_percent_of_their_mean_size": 20.5}, "PBEsol against r²SCAN": {"on_each_member's_sign": {"agree": 6, "disagree": 0}, "on_each_pair's_order": {"agree": 8, "disagree": 0, "too_close_to_tell": 7}, "mean_difference": 0.115, "mean_absolute_difference_as_percent_of_the_mean_size": 0.0, "mean_absolute_difference_in_changes_between_members_as_percent_of_their_mean_size": 34.3}}}]}